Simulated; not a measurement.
{"formula": "LiPuOSe", "space_group": "P4/nmm", "property": "relaxed structure and formation energy", "method": {"name": "r²SCAN", "program": "dft", "known_error": "On compounds of Pa to Cm in our tests, with or without rVV10, it missed over 50 measured formation enthalpies by 0.07 to 0.08 eV per atom and 147 volumes by 2.2% on average."}, "notes": ["A learned potential took the relaxation's first steps, and DFT finished it. No distortion of lower symmetry was looked for, except any that an order of spins or orbitals brings, so the crystal may be unstable against one.", "The values with spin–orbit coupling rest on a further run, with no atom moved and the spins started along c. All the others leave it out. With Pa to Cm we haven't tested the coupling's effect on the formation energy against measurement, and it can differ much between functionals and between programs.", "The hull is built from a list of measured and predicted phases of these elements, in the same method. Most of those were relaxed by a learned potential and then loosely by DFT, which in a few left the potential's cell as it was.", "In our tests the cohesive energies of Th to Cm missed by up to 1 eV per atom.", "The density takes Pu's mass number as 244.", "Our list of phases has no other structure of this formula, so none was compared.", "A partly filled 5f shell has several states in r²SCAN, and a calculation can end in one that is up to 0.1 eV per atom above the lowest, with another gap and another ranking of the magnetic orders.", "The moments on plutonium are the spins alone, without the orbital moment, which opposes the spin and is usually as large or larger. The real moments on plutonium, and their order, may be quite different, or they may vanish. With five 5f electrons plutonium's real moment is about 1 μB at most, and with six it is zero, so a larger spin here doesn't mean a larger real moment.", "Plutonium has no stable isotope, so this crystal is radioactive.", "r²SCAN can choose the wrong magnetic order, or give one to a crystal that really has none."], "caution": "Some of these results are doubtful; see the notes after them.", "values": {"formation_energy_eV_per_atom": -2.435, "energy_above_hull_meV_per_atom": 2, "cohesive_energy_eV_per_atom": 4.98, "band_gap_eV": 0.13, "density_g_per_cm3": 8.05, "volume_Å3_per_atom": 17.85, "magnetic_order": "ferromagnetic", "kind_of_order_is_decided_in_this_method": false, "net_moment_μB_per_formula_unit": 5.0, "formation_energy_with_spin_orbit_eV_per_atom": -2.423, "band_gap_with_spin_orbit_eV": 0.13, "dimensions_of_bonding": 3, "is_polar": false, "nearest_neighbours_Å": {"Pu–O": 2.33, "Li–Se": 2.54}, "neighbours": {"Li": "4 Se at 2.54 Å [LiSe₄ tetrahedron, angles 103 to 113°]", "Pu": "4 O at 2.33 Å and 4 Se at 3.30 Å [PuO₄Se₄ square antiprism]", "O": "4 Pu at 2.33 Å", "Se": "4 Li at 2.54 Å and 4 Pu at 3.30 Å"}, "shortest_distances_of_other_pairs_Å": {"Li–Li": 2.82, "Pu–Pu": 3.71, "Li–Pu": 3.84}, "lowest_mixture_of_other_formulas": [{"formula": "Pu2O2Se", "space_group": "P-3m1", "share_of_atoms": 0.625, "formation_energy_eV_per_atom": -3.041, "structure_is_by_analogy": true}, {"formula": "Li2Se", "space_group": "Fm-3m", "share_of_atoms": 0.375, "formation_energy_eV_per_atom": -1.429, "structure_is_from": "the Materials Project"}], "energy_above_that_mixture_meV_per_atom": 2}, "structure": {"origin_choice": 2, "cell": {"a": 3.985, "c": 8.991}, "sites": [["Li", "2a", 0.75, 0.25, 0], ["Pu", "2c", 0.25, 0.25, 0.3654], ["O", "2b", 0.75, 0.25, 0.5], ["Se", "2c", 0.25, 0.25, 0.8248]], "relaxed_in": "r²SCAN", "before_relaxation": {"source": "a calculated one from the Alexandria database", "space_group": "P4/nmm", "origin_choice": 2, "cell": {"a": 3.97, "c": 8.959}, "sites": [["Li", "2a", 0.75, 0.25, 0], ["Pu", "2c", 0.25, 0.25, 0.3683], ["O", "2b", 0.75, 0.25, 0.5], ["Se", "2c", 0.25, 0.25, 0.8215]]}}, "notes_on_the_results": {"notes": ["Through its 4 Se, Li shares edges with 4 Li and 4 Pu, and corners with 4 Li (Li–Se–Li 103°) and 8 Pu. Through its 4 O and 4 Se, Pu shares faces with 4 Pu, edges with 4 Li and 4 Pu, and corners with 8 Li and 4 Pu.", "The formation energy is relative to bcc Li, distorted δ-Pu (not its usual form, antiferromagnetic in r²SCAN, unlike the real metal), O₂ molecules and trigonal Se.", "The magnetic order is undecided, since an order that lay near or below parallel spins in rougher runs has no final run on this structure.", "Whether the band gap is direct is left open, since the calculated cell, of 32 atoms, is nearly 4 copies of a smaller one, whose bands it folds together. r²SCAN puts the filled 5f levels of plutonium too high and the empty ones too low, so the real gap may be much wider than r²SCAN's.", "Spin–orbit coupling changes the gap by at most a third, and on average narrows the direct gaps by under a third of the least one, so the bands are taken not to be inverted by it. Its band edges weren't searched for again with spin–orbit coupling, so its gap with that may be too wide."]}, "run_times": {"relaxation_and_ground_state": ["The learned potential PET-OMat, first guess at the structure, which DFT may not use (8 atoms): 6 s on 4 vCPUs (AMD EPYC).", "r²SCAN single point, 12 runs (spin-polarised): from 15 s (8 atoms, 64 k-points) to 2.6 min (8 atoms, 300 k-points) on 4 vCPUs (Intel Xeon), summing to 16 min.", "r²SCAN single point, 9 runs (spin-polarised): from 26 s (16 atoms, 128 k-points, light settings) to 13 min (32 atoms, 64 k-points, light settings) on 16 vCPUs, summing to 26 min.", "r²SCAN relaxation, 4 runs (spin-polarised): from 29 s (8 atoms, 294 k-points, 7 steps) to 9.1 min (32 atoms, 64 k-points, 5 steps) on 16 vCPUs, summing to 15 min.", "r²SCAN single point with band energies, 4 runs (32 atoms, spin-polarised): from 5.0 min (24 k-points, bands at 18 k-points) to 8.5 min (64 k-points, bands at 70 k-points) on 16 vCPUs (Intel Xeon), summing to 26 min.", "r²SCAN+SOC single point with band energies (32 atoms, 24 k-points, bands at 18 k-points): 38 min on 16 vCPUs (Intel Xeon).", "Together these used 29 vCPU-hours."]}}